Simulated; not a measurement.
{"formula": "ZnAl2Te4", "space_group": "I-4", "property": "vacancy", "of": {"defect": "Te vacancy", "charge": 0}, "method": {"name": "r²SCAN+rVV10 supercell, relaxed in a fixed cell", "program": "dft", "known_error": "In 25 pure metals the vacancy's energy was 0.3 eV from the measured one on average and up to 1.1 eV off, and five vacancies other than O's in compounds with a gap were 0.2 to 1.1 eV too low; no alloy or metallic compound was checked, and of magnetic compounds only two oxides, whose O vacancies were 0.3 and 0.9 eV too high."}, "notes": ["It is in a supercell of 63 atoms that repeats every 11.8 Å.", "In the compound the chemical potential of Te is at most its element's, and wherever it is lower, the vacancy costs less by as much.", "Only the neutral defect was calculated, though in a crystal with a gap a charged one may cost less.", "The values leave out spin–orbit coupling.", "The remaining notes are on the crystal's structure and ground state.", "The gap in r²SCAN+rVV10 is typically 20 to 30% too narrow, by our tests.", "With spin–orbit coupling a gap in r²SCAN+rVV10 is usually too narrow, so it needn't be nearer the real one than the gap without."], "structure": {"cell": {"a": 6, "c": 11.829}, "sites": [["Zn", "2a", 0, 0, 0], ["Al", "2b", 0, 0, 0.5], ["Al", "2c", 0, 0.5, 0.25], ["Te", "8g", 0.2349, 0.2617, 0.6328]], "relaxed_in": "r²SCAN+rVV10", "starting_structure": "a calculated one from the Materials Project"}, "values": {"formation_energy_with_its_atom_put_in_its_element_eV": 2.9, "the_same_with_no_atom_moved_eV": 3.85, "element_as": "trigonal Te (space group P3_121)", "change_of_net_moment_muB": 0.0}, "ground_state": {"method": "r²SCAN+rVV10", "program": "dft", "energy_above_hull_meV_per_atom": 0, "magnetic_order": "none"}, "notes_on_the_results": {"notes": ["Relaxing moves the nearest atoms: 2 Al by 0.51 Å inwards on average; 1 Zn by 0.61 Å outwards. The only distance that shortens by 0.4 Å or more, to under 3.6 Å, is Al–Al, from 4.21 to 2.84 Å.", "The crystal's gap in r²SCAN+rVV10 is 2.05 eV, and the vacancy leaves no level deep in it, and no free electrons or holes. Its filled levels lie in the valence band or near it, so any electrons that it frees lie that low, which doesn't rule out a deep donor.", "A learned potential (PET-OMat) gave DFT its first guess, and found no other low minimum by pushing the atoms around this vacancy. From the undistorted crystal, DFT reached the same energy."]}, "run_times": {"this_property": ["The learned potential PET-OMat, relaxations of a supercell with a vacancy (62 atoms, 1 defect position): 45 s on 16 vCPUs (Intel Xeon).", "r²SCAN+rVV10 relaxation in a fixed cell, 3 runs (4 k-points): from 39 s (62 atoms, 5 steps) to 48 s (62 atoms, 11 steps) on 16 vCPUs (Intel Xeon), summing to 2.2 min.", "r²SCAN+rVV10 single point, 6 runs (62 atoms): from 30 s (4 k-points, spin-polarised) to 2.4 min (3×3×3 k-mesh) on 16 vCPUs (Intel Xeon), summing to 5.4 min.", "r²SCAN+rVV10 single point, 2 runs (7 atoms): 7 s (36 k-points) and 13 s (243 k-points) on 4 vCPUs (AMD EPYC).", "Together these used 2.3 vCPU-hours.", "Its runs, timed or not, include those on the perfect crystal, but not any shared ones behind its element's energy."]}}